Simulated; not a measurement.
{"formula": "Sc3GaO6", "space_group": "R-3", "property": "doping limits", "method": {"name": "r²SCAN supercells of the charged native defects, at one k-point, corrected for their size, and set against HSE06's band edges", "program": "VASP 6.6.1, with our DFT code for the band edges and the permittivity, and pydefect 0.10.1 for the correction", "known_error": "Where two crystals' limits differed by 0.75 eV or more, the one with the lower value had reached the higher measured carrier density in 26 of 26 p-type pairs, mostly against three oxides, and 36 of 47 n-type ones, and in wide gaps the limits can be too hopeful by 0.7 eV or more."}, "notes": ["The limits are from vacancies of Sc, Ga and O; interstitial Sc, Ga and O; the antisites O on Sc, O on Ga, Sc on O, Ga on O and Ga on Sc. Net charges are in brackets, with any spin. With its electrons paired, each is taken at its usual charges, or, if it has none, at growing charges of both signs, up to one that is too great for it, and beyond 4 only as far as its ions' full charges lead. Unpaired electrons are tried where one of those states has a level for them. A listed state needn't be the defect's stable one anywhere in the gap, and at a high charge may include carriers that the host traps beside it. The supercell has 80 atoms, and its images lie 10.2 Å apart. There, at one mean-value k-point, away from Γ, VASP relaxed 117 defect structures with PBEsol, and then, with r²SCAN, each defect's best at each charge that it held. A relaxation stops, often at its first step in the second functional, once it is predicted to gain under 4 meV more in the first or 8 meV in the second, and that gain is counted. One that runs out of steps may have up to 50 meV left. The size correction (after Kumagai and Oba) uses a static permittivity of 12.9 to 14.4 by axis.", "A limit is the Fermi level at which the first of these native defects costs nothing, and says nothing of whether a dopant dissolves or is shallow.", "The remaining notes are on the crystal's structure and ground state.", "The gap in r²SCAN is typically 20 to 30% too narrow, by our tests."], "caution": "Some of these results are doubtful; see the notes after them.", "values": {"host_band_gap_eV": 6.26, "p_type_limit_above_valence_band_eV": 0.98, "n_type_limit_below_conduction_band_eV": null, "growth_for_these_limits": "the best for each doping"}, "structure": {"cell": {"a": 8.773, "c": 10.228}, "sites": [["Sc", "18f", 0.0421, 0.2673, 0.2057], ["Ga", "3a", 0, 0, 0], ["Ga", "3b", 0, 0, 0.5], ["O", "18f", 0.0253, 0.2077, 0.4006], ["O", "18f", 0.0272, 0.1867, 0.8791]], "relaxed_in": "r²SCAN", "starting_structure": "a calculated one from the Alexandria database"}, "ground_state": {"method": "r²SCAN", "program": "our DFT code", "energy_above_hull_meV_per_atom": 11, "magnetic_order": "none"}, "notes_on_the_results": {"notes": ["Aligned by the mean electrostatic potential, HSE06's valence-band top lies 0.72 eV below r²SCAN's, and its conduction-band bottom 0.58 eV above r²SCAN's, whose gap is 4.96 eV with the supercell's settings. The chemical potentials are bounded by the crystal's competing phases, calculated in our DFT code with r²SCAN at 0 K, and by O₂ at 1000 K and 1 bar, with free energies from CODATA and the NIST-JANAF tables. Any lower form of its own formula is ignored. These energies put the crystal 11 meV per atom above its competing phases of other formulas, which is within the functional's error, so it is taken as level with them, which narrows the chemical potentials' range or fixes them.", "p-type limit: 0.98 eV, counted from the valence-band top into the gap. With the Fermi level there, interstitial Ga (3+) costs nothing. This is with chemical potentials, counted from the elements at 0 K, of −7.99 eV for Sc, −3.57 eV for Ga and −1.10 eV for O, in equilibrium with O₂ gas at 1000 K and 1 bar, solid Sc₂O₃ from the Materials Project and solid ScGaO₃ from the Materials Project.", "In that growth, with the Fermi level at the valence-band top, the formation energies, in the order in which the donors would pin it, are −2.93 eV for interstitial Ga (3+), −1.90 eV for the O vacancy (2+), −1.86 eV for interstitial Sc (3+), −2.81 eV for Ga on O (5+), −1.75 eV for Sc on O (5+), −0.83 eV for Ga on O (4+, spin 1/2), 0.85 eV for Sc on O (4+, spin 1/2), 0.94 eV for Ga on O (3+), 1.68 eV for interstitial Ga (2+, spin 1/2), 1.94 eV for interstitial Sc (2+, spin 1/2), 3.19 eV for Sc on O (3+), 1.49 eV for the O vacancy (+, spin 1/2), 4.32 eV for Ga on O (2+, spin 1/2), 5.04 eV for O on Sc (2+, spin 1/2), 6.04 eV for O on Ga (2+, spin 1/2), 6.81 eV for Sc on O (2+, spin 1/2), 4.72 eV for interstitial Ga (+), 5.58 eV for O on Sc (+, spin 1), 6.64 eV for O on Ga (+), 8.72 eV for Ga on O (+) and 11.99 eV for Sc on O (+). Interstitial Ga (3+) has 6 O at 1.94 to 2.06 Å.", "n-type limit: not settled, since the atoms didn't settle around one form of O on Sc (5−), which might pin first. The structures that did settle put it at 1.41 eV or more, counted from the conduction-band bottom into the gap. With the Fermi level at that value, the Sc vacancy (3−) costs nothing. This is with chemical potentials, counted from the elements at 0 K, of −4.60 eV for Sc, −0.17 eV for Ga and −3.36 eV for O, in equilibrium with solid Sc₂O₃ from the Materials Project, solid ScGaO₃ from the Materials Project and solid GaO from our own calculations. The limit depends on how stable solid GaO really is, for which only a predicted structure was used.", "In that growth, with the Fermi level at the conduction-band bottom, the formation energies, in the order in which the acceptors would pin it, are −4.23 eV for the Sc vacancy (3−), −4.10 eV for the Ga vacancy (3−), −2.15 eV for interstitial O (2−), −4.72 eV for O on Ga (5−), −4.58 eV for O on Sc (5−), −1.01 eV for Ga on Sc (2−), −1.84 eV for O on Sc (4−, spin 1/2), −1.83 eV for O on Ga (4−, spin 1/2), −0.02 eV for Ga on Sc (−, spin 1/2), 0.19 eV for the Sc vacancy (2−, spin 1/2), 0.33 eV for O on Ga (3−), 0.39 eV for O on Sc (3−), 0.58 eV for the Ga vacancy (2−, spin 1/2), 2.91 eV for Ga on O (3−), 1.67 eV for interstitial O (−, spin 1/2), 3.94 eV for O on Sc (2−, spin 1/2), 3.98 eV for Ga on O (2−, spin 1/2), 4.17 eV for O on Ga (2−, spin 1/2), 9.07 eV for Sc on O (4−, spin 1/2), 8.63 eV for Sc on O (3−, spin 1), 9.22 eV for Sc on O (2−, spin 1/2), 5.23 eV for Ga on O (−), 7.78 eV for O on Sc (−), 8.45 eV for O on Ga (−) and 10.22 eV for Sc on O (−). Where a defect costs more at a greater charge, by these energies it never takes that charge with the Fermi level in the gap. Around the Sc vacancy (3−), its 6 nearest O (at first 2.05 to 2.18 Å away) move by 0.1 to 0.3 Å outwards.", "HSE06 often falls short in a gap this wide. DD-RSH-CAM, a hybrid whose exact exchange follows the crystal's screening in r²SCAN, puts the band edges 7.8 eV apart, by our DFT code and without spin–orbit coupling. In oxides that is often 0.5 eV or more too wide. With its edges in place of HSE06's, the same defects would give a p-type limit of 1.84 eV. In our tests on four oxides and nitrides, published n-type limits lay within about 0.2 eV of DD-RSH-CAM's, and three p-type ones between the two hybrids'.", "O on Sc (3+) and O on Ga (3+) are left out, since each doesn't hold that charge here, and takes electrons from the valence band or from distant atoms. Whether a defect holds a charge was tested only in PBEsol or r²SCAN, so a state that is left out might be held with the Fermi level between r²SCAN's band edge and HSE06's. A hole or an electron in a wide orbital that is made of a band's own states is taken to move with that band's edge from r²SCAN to HSE06. The formation energies above include that change, which is 0.58 eV for Sc on O (4−, spin 1/2).", "The remaining notes are on the crystal's structure and ground state.", "Learned potentials relaxed some other structures of this formula and put them higher, and DFT didn't calculate them, so one may still be lower."]}, "run_times": {"this_property": ["Our DFT code, r²SCAN single point (20 atoms, 54 k-points): 9 s on 4 vCPUs (Intel Xeon Platinum 8259CL).", "Our DFT code, HSE06 single point with band energies (20 atoms, 3×3×3 k-mesh, bands at 4 k-points): 95 s on 16 vCPUs (Intel Xeon).", "Our DFT code, r²SCAN single point with band energies (20 atoms, 81 k-points, bands at 4 k-points): 8 s on 4 vCPUs (Intel Xeon 6975P-C).", "Our DFT code, r²SCAN DFPT Γ-point phonons, permittivity and Born charges with their ground state (20 atoms, 54 k-points, further k-points of its own for the field's response): 75 s on 4 vCPUs (AMD EPYC 9R45).", "pydefect, finite-size charge corrections, 167 runs: 2 to 3 s each on 4 vCPUs, summing to 6.3 min.", "Our DFT code, r²SCAN DFPT permittivity and Born charges with their ground state (20 atoms, 54 k-points, further k-points of its own for the field's response): 3 s on one H100 GPU.", "Our DFT code, RPA@r²SCAN dielectric matrix at one q-point with its ground state (20 atoms, 4 k-points, 948 empty bands, 150 eV screening cutoff): 20 s on 16 vCPUs (AMD EPYC).", "Our DFT code, DD-RSH-CAM single point (20 atoms, 3×3×3 k-mesh): 47 s on 16 vCPUs (AMD EPYC).", "Our DFT code, DD-RSH-CAM's screened stand-in single point with band energies (20 atoms, 3×3×3 k-mesh, bands at 4 k-points): 1.7 min on 16 vCPUs (AMD EPYC).", "Its runs, timed or not, include those on the perfect crystal, and any on an element, but not those behind its hull of competing phases."]}}